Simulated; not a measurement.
{"formula": "Sn5TeS4", "space_group": "C2/m", "property": "band gap", "method": {"name": "HSE06, without phonons or spin–orbit coupling, but for the values that name the coupling", "program": "dft", "known_error": "In our tests HSE06 closed several narrow gaps, of up to 0.3 eV, and an optical one of 0.75 eV. A zero can also be false where the real crystal has a lower symmetry."}, "notes": ["The calculation keeps the crystal's symmetry, so it could miss a gap that needs orbitals or charges to order, or atoms to pair."], "caution": "The crystal's structure or ground state is in some doubt; see the notes after the results.", "values": {"band_gap_eV": 0.0, "band_gap_with_spin_orbit_eV": 0.0}, "structure": {"cell": {"a": 13.738, "b": 4.16, "c": 10.277, "beta": 119.19}, "sites": [["Sn", "2a", 0, 0, 0], ["Sn", "4i", 0.2042, 0, 0.813], ["Sn", "4i", 0.3915, 0, 0.6186], ["Te", "2c", 0, 0, 0.5], ["S", "4i", 0.2033, 0, 0.2788], ["S", "4i", 0.4175, 0, 0.1174]], "relaxed_in": "r²SCAN+rVV10", "starting_structure": "a calculated one from the Alexandria database"}, "ground_state": {"method": "r²SCAN+rVV10", "program": "dft", "energy_above_hull_meV_per_atom": 90, "band_gap_eV": 0.0, "band_gap_with_spin_orbit_eV": 0.0, "magnetic_order": "none"}, "notes_on_the_results": {"notes": ["The bands touch, cross or nearly do, so any gap is under 0.05 eV.", "The band edges aren't followed once the gap has closed, so how far the bands overlap or have crossed is unknown.", "When HSE06 is made self-consistent with spin–orbit coupling, any gap is still under 0.05 eV.", "The remaining notes are on the crystal's structure and ground state.", "The ground state's bands, in r²SCAN+rVV10, touch or overlap only slightly, and that functional can close a real gap."]}, "run_times": {"this_property": ["HSE06 single point with band energies (10 atoms, 81 k-points, bands at 6 k-points): 29 s on 16 vCPUs (AMD EPYC).", "HSE06+SOC single point with band energies (10 atoms, 81 k-points, bands at 4 k-points): 2.6 min on 32 vCPUs (AMD EPYC).", "Together these used 93 vCPU-minutes."]}}